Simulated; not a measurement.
{"formula": "Ba2SbS3", "space_group": "Immm", "property": "Bader charges", "method": {"name": "r²SCAN+rVV10, with Bader's analysis of the density", "program": "our DFT code", "known_error": "In our tests on over 100 crystals, our DFT code's and VASP's mean charges of an element differed by 0.01 e in the median, and by about 0.3 e at most, in perchlorates, where our DFT code's match a calculation with all the electrons."}, "notes": ["Sites are numbered by element in the order of the structure's list, and are given only where an element's atoms differ by 0.05 e or more.", "A Bader charge is not an oxidation state: in a salt it's usually smaller, and in an alloy it also counts how the atoms share the space.", "Our own script averages the atoms' charges, and gives any maximum of the density on a bond between two like atoms of a non-metal or metalloid to those atoms.", "Electrons between the atoms, as in an electride, count as an atom's unless the density has a maximum there.", "The values leave out spin–orbit coupling."], "values": {"mean_charges_e": {"Ba": 1.48, "Sb": 0.75, "S": -1.24}, "charges_of_unlike_sites_e": {"S1": -1.13, "S2": -1.29}, "mean_basin_volumes_Å3": {"Ba": 26.9, "Sb": 28.1, "S": 31.1}}, "structure": {"cell": {"a": 4.105, "b": 5.151, "c": 16.569}, "sites": [["Ba", "4i", 0, 0, 0.3521], ["Sb", "2a", 0, 0, 0], ["S", "2d", 0.5, 0, 0.5], ["S", "4i", 0, 0, 0.1644]], "relaxed_in": "r²SCAN+rVV10", "starting_structure": "a calculated one from the Alexandria database"}, "ground_state": {"method": "r²SCAN+rVV10", "program": "our DFT code", "energy_above_hull_meV_per_atom": 94, "magnetic_order": "none"}, "run_times": {"this_property": ["Our DFT code, r²SCAN+rVV10 single point with Bader charges (6 atoms, 480 k-points): 14 s on 4 vCPUs (AMD EPYC)."]}}